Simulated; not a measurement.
{"formula": "Sc6InS4", "space_group": "Cmcm", "property": "surface energy and work function", "of": {"face": "(0 0 1)", "termination": "half a plane of Sc, with S at 0.76 Å beneath it as cut"}, "method": {"name": "r²SCAN on a slab", "program": "dft", "known_error": "In our r²SCAN tests, work functions were 0.2 eV too low on average and up to 0.7 (37 faces of 16 crystals), and five elements' mean surface energies within 21% of measurement; compounds' are untested."}, "notes": ["The surface stress is rough: in our test on one face of a metal, it went from 0.8 to 1.9 N/m with the mesh and the thickness.", "The cut leaves half of one plane on each side, and a face that ends in a whole plane can have very different values.", "The cut breaks 22.0 Sc–S (2.55 to 2.62 Å) and 13.2 Sc–Sc (3.55 to 3.68 Å) bonds per nm², for the two new faces together.", "The slab is bare and stoichiometric. A learned potential (PET-OMat) chose its cut and starting positions, from which r²SCAN relaxed it. A reconstruction may have been missed, and no other thickness was tried."], "values": {"surface_energy_J_per_m2": 1.14, "work_function_eV": 2.25, "tensile_surface_stress_averaged_over_directions_N_per_m": 0.4, "outer_atoms_move_out_from_slab_middle_A": {"Sc": -0.31}}, "structure": {"cell": {"a": 3.685, "b": 12.318, "c": 18.866}, "sites": [["Sc", "4a", 0, 0, 0], ["Sc", "4c", 0, 0.1438, 0.25], ["Sc", "8f", 0, 0.2731, 0.5849], ["Sc", "8f", 0, 0.4599, 0.1586], ["In", "4c", 0, 0.8305, 0.25], ["S", "8f", 0, 0.0915, 0.1214], ["S", "8f", 0, 0.3617, 0.0403]], "relaxed_in": "r²SCAN", "starting_structure": "a guess, made by putting other elements into another crystal's structure, and relaxing or resizing it with learned potentials", "slab": {"atoms": 44, "thickness_A": 18.9, "surface_cell": {"a": 6.43, "b": 7.37, "gamma": 106.7}}}, "ground_state": {"method": "r²SCAN", "program": "dft", "energy_above_hull_meV_per_atom": 0, "magnetic_order": "none"}, "notes_on_the_results": {"notes": ["Another cut of this face gives 1.22 J/m², as the mean of its two sides."]}, "run_times": {"this_property": ["The learned potential PET-OMat, first guess at the structure, which DFT may not use (22 atoms): 8 s on 4 vCPUs (AMD EPYC).", "The learned potential PET-OMat, screening and relaxations of candidate slabs, 4 runs: from 10 s (at most 112 atoms) to 6.3 min (at most 112 atoms, 13 faces) on 16 vCPUs (AMD EPYC), summing to 9.3 min.", "r²SCAN relaxation in a fixed cell, 4 runs (cell with vacuum): from 56 s (44 atoms, 30 k-points, 5 steps) to 2.3 min (88 atoms, 10 k-points, 5 steps) on 16 vCPUs (AMD EPYC), summing to 6.6 min.", "r²SCAN single point, 8 runs: from 48 s (22 atoms, 504 k-points) to 2.1 min (44 atoms, 288 k-points) on 16 vCPUs (AMD EPYC), summing to 12 min.", "Together these used 7.4 vCPU-hours.", "These runs were for 4 cuts of its faces together."]}}